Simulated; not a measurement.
{"formula": "Ba2SrWO6", "space_group": "R-3", "property": "refractive index and optical absorption", "method": {"name": "r²SCAN by independent particles, moved to HSE06's gap, without excitons, local fields, phonons or spin–orbit coupling", "program": "dft", "known_error": "In our tests on 54 crystals with direct gaps over 1.2 eV, it missed the refractive index measured below the gap by 3% on average, while Abbe numbers were about a quarter too high, and absorption near the edge was often only half the measured."}, "notes": ["If p, d or f levels of W form a band edge, spin–orbit coupling mixes them, which can brighten a weak or forbidden transition, though not one that parity forbids.", "The onsets share the error of HSE06's gap. In our tests on 35 oxides of early transition metals to which it gave over 4 eV, HSE06's gap was always wider than the measured one, mostly an edge of absorption, by 1.0 eV on average.", "Coordinates of k are in the reciprocal axes of the conventional cell.", "The remaining notes are on the crystal's structure and ground state.", "In a wide-gap oxide of Ti, V, Nb, Ta, Mo or W, the gap in r²SCAN is typically 0 to 15% below the measured edge of absorption, by our tests."], "structure": {"cell": {"a": 6.124, "c": 14.635}, "sites": [["Ba", "6c", 0, 0, 0.2525], ["Sr", "3a", 0, 0, 0], ["W", "3b", 0, 0, 0.5], ["O", "18f", 0.0443, 0.4613, 0.2426]], "relaxed_in": "r²SCAN", "starting_structure": "a calculated one from the Materials Project"}, "values": {"refractive_index_at_long_wavelengths": 2.03, "electronic_permittivity": 4.11, "refractive_index_at_589_nm": 2.08, "refractive_index_at_589_nm_by_polarisation": {"across c": 2.08, "along c": 2.07}, "birefringence_at_long_wavelengths": 0.016, "birefringence_at_589_nm": 0.017, "abbe_number": 28, "onset_of_direct_absorption_at_1_per_μm_eV": 4.8, "onset_above_band_gap_eV": 0.35, "onset_of_direct_absorption_at_10_per_μm_eV": 4.94, "direct_absorption_at_589_nm_per_μm": 0, "efficiency_of_an_ideal_solar_cell_0.5_μm_thick_by_direct_absorption_percent": 0.0}, "ground_state": {"method": "r²SCAN", "program": "dft", "energy_above_hull_meV_per_atom": 0, "magnetic_order": "none"}, "notes_on_the_results": {"notes": ["Every transition is moved up by 1.00 eV, which makes the least direct gap 4.46 eV, as in HSE06. That is also its band gap.", "The transition across r²SCAN's least direct gap, at the zone-boundary point k = (0, 0.5, 1), is forbidden or nearly so: its Kane energy 2|p|²/m is under 0.01 eV. The first transition at that point whose mean Kane energy is 1 eV or more lies 0.38 eV higher.", "Direct absorption that is under 1 per μm, but can still matter in a thick piece, begins at the least direct gap of 4.46 eV.", "The polarisations' onsets lie close together: their spread, from where one reaches 1 per μm to where all do, is 0.03 eV.", "Up to 11 eV, the mean ε₂, smoothed, has peaks of 8.1 at 5.9 eV and 5.1 at 8.6 eV."]}, "run_times": {"this_property": ["HSE06 single point with band energies (10 atoms, 3×3×3 k-mesh, bands at 2 k-points): 20 s on 16 vCPUs (Intel Xeon).", "r²SCAN single point with independent-particle optics, 2 runs (10 atoms, 5×5×5 k-mesh): 12 s (1 k-point for the optics, 38 empty bands) and 6.3 min (54 empty bands) on 4 vCPUs (Intel Xeon).", "Together these used 31 vCPU-minutes."]}}